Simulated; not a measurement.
{"formula": "BaFe3Ge2", "space_group": "P6_3/mmc", "property": "altermagnetism and spin splitting", "method": {"name": "r²SCAN", "program": "dft", "known_error": "Its classing of a given order agreed with a second analysis for all 137 antiferromagnets in our tests, and r²SCAN overstated the largest splitting by 40% in the one metal that we set against photoemission (Yang et al., arXiv:2405.12575)."}, "notes": ["In the calculated order, spins are parallel out to 5.06 Å, and opposed in all of the Fe2–Fe2 pairs at 6.08 Å and in none of the Fe1–Fe2 pairs at 6.30 Å. An element's sites are numbered as they come in the structure. The real crystal's pattern can be another.", "The remaining notes are on the crystal's structure and ground state.", "r²SCAN puts the magnetic metals Cr, Fe and Co too low in energy beside many of their compounds, so one that has been made can seem unstable, most of all where that element is among its competing phases.", "r²SCAN can give a metal moments that are too large, or that the real one lacks, and can choose the wrong order."], "values": {"is_altermagnet": true, "largest_spin_moment_within_a_sphere_μB": 2.84, "wave_type": "g", "mean_splitting_in_the_top_1_eV_of_filled_states_eV": 0.011, "mean_splitting_in_the_bottom_1_eV_of_empty_states_eV": 0.034, "largest_splitting_in_those_filled_states_eV": 0.112, "largest_spin_polarisation_of_a_current_percent": 0, "is_clearly_below_other_sorts_of_order": null, "best_other_order_less_best_altermagnet_meV_per_magnetic_atom": 5.2}, "structure": {"cell": {"a": 4.084, "c": 15.795}, "sites": [["Ba", "2b", 0, 0, 0.25], ["Fe", "2a", 0, 0, 0], ["Fe", "4f", "1/3", "2/3", 0.0576], ["Ge", "4f", "1/3", "2/3", 0.5993]], "relaxed_in": "r²SCAN", "starting_structure": "a calculated one from the Alexandria database"}, "ground_state": {"method": "r²SCAN", "program": "dft", "energy_above_hull_meV_per_atom": 105, "magnetic_order": "antiferromagnetic"}, "notes_on_the_results": {"notes": ["It is an altermagnet, of g-wave type. No translation or inversion takes one spin's atoms to the other's, but a sixfold screw rotation does. So the two spins' bands are split, with a sign that changes across four surfaces through Γ. Of the orders that were searched, the best that isn't an altermagnet lies 8.7 meV per Fe higher. An order that alternates from cell to cell is no altermagnet. For each of the 3 distinct ways to double the cell, the one that is most like this order was also run, with no atom moved from this order's own relaxed structure. The lowest of those, which alternates across the (001) planes, lies 5.2 meV per Fe higher. The energy that is given for the best other order counts the lowest of the doubled cells too.", "The splittings leave out spin–orbit coupling, and are between each band and the same band of the other spin at its k-point. A mean splitting is over a mesh of 1,009 k-points that is skewed to keep off the planes where symmetry allows no splitting. The largest splitting found in the top 1 eV of the filled states is 0.11 eV, between −0.23 and −0.12 eV from the Fermi level, at a point near k = (0.23, 0, 0.26). Bands are paired in order of energy, which understates a splitting where they cross. By its symmetry, a current is unpolarised in every direction. Here k is in the reciprocal axes of the conventional cell."]}, "run_times": {"this_property": ["r²SCAN single point with band energies (12 atoms, 576 k-points, bands at 504 k-points, spin-polarised): 83 s on 16 vCPUs (Intel Xeon).", "r²SCAN single point, 4 runs (spin-polarised): from 17 s (12 atoms, 400 k-points) to 48 s (24 atoms, 200 k-points) on 16 vCPUs, summing to 1.9 min.", "Together these used 53 vCPU-minutes."]}}